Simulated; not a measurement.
{"film": "amorphous In–W–Zn oxide (In:W:Zn = 3:1:2)", "defect": "one added H", "series": "Added H atoms in amorphous In–W–Zn oxide (In:W:Zn = 3:1:2), from site to site", "method": "Plane-wave PAW DFT in our DFT code, at the one k-point (¼, ¼, ¼) and at the film's own fixed lattice. r²SCAN found the structures, with the middle of a smooth cutoff at 330 eV in the searches and then at 540 eV. HSE06, DD-PBE0 and HISS are single points at those structures, at 510 eV. DD-PBE0 has 1/ε∞ = 0.254 of exact exchange, by the film's calculated ε∞, and HISS is a double range-separated hybrid. An even number of electrons was relaxed without spin, and then tested for a lower magnetic state in r²SCAN, but in the hybrids' single points only at saddles with a narrow gap, and where W has about a fifth or more of r²SCAN's highest filled level. \"HSE06, relaxed\" is no single point, but has each structure converged again in HSE06. At each charge DFT relaxed starting structures about the site, and for a full shell that stayed there a learned potential proposed more. The lowest form at the site was taken, which needn't be the lowest in the cell. Where hops were searched, it then settled, step by step, into any lower minimum that it reaches with its electrons kept, either over less than 0.2 eV or, if that minimum is no hop away, by a way no higher than its lowest hop. Values are for the settled form unless they say otherwise. No search was made for single electrons on one or two W ions, which r²SCAN may not hold. H was searched throughout one sphere, of radius 3.5 Å about an O, so its forms lie at different places. At +1 it's a hydroxyl. At −1 it was searched as H⁻ on metal, and separately as a hydroxyl beside two electrons that metals trap within 4.2 Å of the H, and a level takes the lower of those in each method unless it says otherwise. That second search mostly began by drawing two metals together as the O between them made way, or by making room for a lone pair on any Sn, Sb or Ge. It had no learned potential, hops or settling, so how fast its form arises is unknown, and charge 0 wasn't started from it. A hop moves an O or H by over 1.5 Å to another site, or changes what an H is bonded to. It keeps any trapped electrons at every minimum and saddle on its way, and in r²SCAN has a barrier back of at least 0.15 eV. Its barrier is r²SCAN's highest saddle over the start, with no zero-point energy or correction for images. Where it has several, those within 0.1 eV of that one were tested too, and some lower ones, as where its prefactor is large. Its rate adds the waiting time over any of them that lengthens the wait by a quarter or more in some method. An untested one may still be the slowest. A rate is along that one way, and counts no time in any minimum but the start. A hop's end may fall further. A single hop may be undone, so these aren't the activation energies of diffusion. Climbing-image nudged elastic bands (NEBs) ran towards the likeliest neighbouring minima. A saddle was sought at each hump, and any that converged was relaxed down both sides, until saddles, or NEBs with no hump, joined the two ends, or a few rounds had run. The lowest hops found are given, with each sort of end in turn. Rates are from harmonic transition-state theory with quantum modes and no thermal expansion, times Skodje and Truhlar's tunnelling factor for a parabolic barrier. A prefactor is one saddle's rate divided by exp(−barrier/kT), so it includes the zero-point energy, which the barrier leaves out. Every method's rate has r²SCAN's prefactor, in which any other mode within 15 cm⁻¹ of zero counts as 15. The modes are the whole cell's, at the lower cutoff. Structures and charges are r²SCAN's. A metal counts as bonded to O and to H within 2.65 and 2.45 Å for In, 2.55 and 2.25 Å for W and 2.5 and 2.25 Å for Zn. A bond to O is broken or made if it passes that by 0.15 Å on both sides. Coordinates are in Å from the O, the vacant site, the H or the middle of two H.", "film's_making": "The film is modelled by 6 cubic and periodic cells of 155 atoms, with no surface and no hydrogen of their own. They're fully oxidised (In at +3, W at +6, Zn at +2), so no cation dopes them, and they have no carriers. A learned potential cooled each from a melt, at 30 K/ps from 1,900 to 700 K, at no pressure. Its cations began mixed at random, and cells so small can't show whether they would separate. r²SCAN relaxed the cells to zero pressure, though a cube keeps a shear stress, mostly of 1 to 2 GPa, and aged them: it put a vacancy (neutral, and +2) or a proton at each O, or a hydride beside each metal atom, relaxed, undid that and relaxed again, and kept forms that were over 0.04 eV lower with no O–O or metal–metal bond. A wider search can still find lower ones. A sputtered or ALD film isn't made so, and its structure may differ.", "known_errors": "A random sample of defects was repeated, across some tens of amorphous oxides of In or Sn with various other cations. At the same structures, 55 r²SCAN barriers differed in VASP by 0.04 eV (root mean square; 5% of their mean). Against the RPA at the same structures, 227 barriers differed by 14% of their mean in r²SCAN, 8% in HSE06, 7% in DD-PBE0 and 18% in HISS (root mean squares). On average r²SCAN's were 7% lower, and HISS's 7% higher. The following tests are of the same methods in amorphous In–Ga–Zn oxides, and not in this film. At 34 sites r²SCAN's search was repeated with twice the effort and another seed. Of their 50 lowest barriers, 37 stayed within 0.05 eV. The rest moved by a median of 24%, and three several-fold, mostly as the defect began in another form. At the full cutoff and with opposite finite differences, 12 hops' r²SCAN prefactors moved by 0.08 of a decade (root mean square; 20%), but the harmonic approximation itself wasn't tested. Converged again in cells eight times as large, in r²SCAN at the lower cutoff, 61 barriers moved by 0.10 eV (root mean square; 12% of their mean), and most where the defect rearranges the film widely. Nine more had saddles whose filled level lay over r²SCAN's conduction edge or within 0.3 eV of it, and at least four of those ionised. Even with their electrons kept at the defect, the nine fell by 25% on average (17% in HSE06 at those structures), and two by over 75%. ", "lab_check": "Nothing that this method gives for defects in this film has been checked against measurements. Against six measured amorphous oxides with Sn or Mg, HSE06's gaps were on average 31% too narrow, and HISS's and DD-PBE0's 12 and 15% off (root mean squares). What follows is of the same method in oxides of In, Ga and Zn alone. We found no measurement of single hops in a film, or of H⁻'s, so only H⁺'s long-range diffusion was tested. For H⁺ in crystalline In₂O₃, HSE06's diffusivity at 450 °C was 6 times the measured one, within our bar of 30 times, but its activation energy was 44% (0.21 eV) too high, which misses our bar of 25%. In amorphous InGaZnO₄, HSE06's diffusivity (a geometric mean of eight cells) was off from four measured ones by a factor of 12 (from the logarithms' root mean square), within the bar of 30, being about 12 times too low at 100 °C and 19 times too high at 400. Its activation energy was 54% (0.44 eV) over the slope through those four, which misses the bar of 25%, and the other methods' were 46 to 68% over. The search was widened after the first comparison, in which HSE06 had a factor of 14 and 61%. The four are from one study, by way of a later paper's figure, of films rich in H whose ratio we took to be 1:1:1, and don't lie on one line: deuterium's slope up to 200 °C is 0.89 eV, and H's from 300 °C is 1.29. In crystalline ZnO, where we set no bar as measured slopes disagree, HSE06's diffusivity at 300 °C was about 85 times two measured ones, which traps may lower. Models of films' anneals and transistors' drift that were built on like calculations have missed their tests against measurements.", "cell": {"atoms": "In30 W10 Zn20 O95", "side_Å": 12.61, "film's_density_g/cm³": 6.67}, "site": "cell 3, site 93, an O that was chosen at random, apart from its cell's others", "charges": [{"charge": "+1", "start": {"hydrogen_is": "a hydroxyl", "hydrogen": [{"nearest_O_Å": 1.012, "next_O_Å": 1.54, "between_those_O_Å": 2.54, "nearest_O's_metals": "Zn at 1.92 Å (4 O), Zn at 2.08 Å (4 O), Zn at 2.12 Å (5 O)", "Bader_charge_e": 0.63}]}, "search": "18 relaxations at neighbouring places, 99 NEBs and 129 saddles", "hops": [{"hop": "the proton moves to another O", "saddles_on_the_way": 2, "at_the_highest": "H turns on its O", "H_moves_Å": [2.83], "film's_change": {"furthest_move": "Zn by 1.35 Å", "move_over_0.5_Å": "3 Zn, 2 O and 1 In", "bonds_broken": "1 In–O and 3 Zn–O", "bonds_made": "2 In–O and 1 Zn–O"}, "saddle": {"its_unstable_mode_moves_most": "H", "hydrogen": [{"nearest_O_Å": 0.964, "next_O_Å": 2.27, "between_those_O_Å": 3.17, "nearest_O's_metals": "In at 2.07 Å (5 O), In at 2.33 Å (6 O)", "Bader_charge_e": 0.54}], "atoms_within_3.5_Å_of_the_moving_H_xyz": "H 0.00 0.00 0.00; O 0.56 -0.59 0.51; Zn -2.04 0.53 -0.54; O -0.73 2.03 -0.72; O -1.58 -1.34 -0.98; In 2.31 -0.30 -0.58; In -0.87 -1.15 2.26; O 2.03 1.82 -0.55; O -2.52 -0.12 1.25; W 0.71 3.17 -0.26; Zn -0.80 -3.14 -0.56", "imaginary_wavenumber_cm⁻¹": 452}, "end": {"hydrogen_is": "a hydroxyl", "hydrogen": [{"nearest_O_Å": 0.978, "next_O_Å": 1.89, "between_those_O_Å": 2.74, "nearest_O's_metals": "Zn at 2.03 Å (4 O), In at 2.13 Å (5 O), In at 2.53 Å (6 O)", "Bader_charge_e": 0.6}]}, "end_over_the_start_eV": {"r²SCAN": 0.41, "HSE06": 0.5, "DD-PBE0": 0.5, "HISS": 0.51, "HSE06, relaxed": 0.49}, "barrier_eV": {"r²SCAN": 1.12, "HSE06": 1.27, "DD-PBE0": 1.27, "HISS": 1.34, "HSE06, relaxed": 1.27}, "barrier's_range_across_methods": {"eV": 0.23, "percent_of_their_mean": 18}, "zero-point_change_eV": -0.06, "rates": {"100 °C": {"prefactor_THz": 500.0, "log10_of_the_rate_per_second": {"r²SCAN": -0.4, "HSE06": -2.5, "DD-PBE0": -2.5, "HISS": -3.5, "HSE06, relaxed": -2.5}, "range_in_decades": 3.1, "H's_rate_over_D's": 1.3}, "250 °C": {"prefactor_THz": 460.0, "log10_of_the_rate_per_second": {"r²SCAN": 3.9, "HSE06": 2.4, "DD-PBE0": 2.4, "HISS": 1.7, "HSE06, relaxed": 2.4}, "range_in_decades": 2.2, "H's_rate_over_D's": 1.2}, "400 °C": {"prefactor_THz": 470.0, "log10_of_the_rate_per_second": {"r²SCAN": 6.3, "HSE06": 5.1, "DD-PBE0": 5.2, "HISS": 4.6, "HSE06, relaxed": 5.1}, "range_in_decades": 1.7, "H's_rate_over_D's": 1.2}}}, {"hop": "the proton moves to another O", "saddles_on_the_way": 6, "at_the_highest": "a rearrangement on the way", "H_moves_Å": [2.61], "film's_change": {"furthest_move": "Zn by 1.76 Å", "move_over_0.5_Å": "5 Zn and 3 O", "bonds_broken": "7 Zn–O", "bonds_made": "2 In–O and 6 Zn–O"}, "saddle": {"its_unstable_mode_moves_most": "Zn", "hydrogen": [{"nearest_O_Å": 0.982, "next_O_Å": 1.69, "between_those_O_Å": 2.67, "nearest_O's_metals": "Zn at 1.84 Å (3 O), Zn at 1.93 Å (4 O)", "Bader_charge_e": 0.61}], "atoms_within_3.5_Å_of_the_moving_H_xyz": "H 0.00 0.00 0.00; O -0.15 -0.55 0.80; O 0.23 1.03 -1.32; Zn -1.58 -1.64 0.38; O -2.21 1.16 0.10; Zn -0.09 0.37 2.50; In -0.68 2.56 -0.06; W 0.39 -0.15 -2.87; O 1.06 -2.76 -0.14; O 2.13 -0.37 -2.07; O 0.16 2.22 2.07; In 2.41 1.57 -1.02; Zn -2.64 0.30 -1.57; O -2.45 -1.72 -1.27; O 1.34 -1.02 2.92; O 3.42 0.04 0.20; O 1.33 3.17 -0.11; In 2.89 -1.80 -0.63; O -1.48 0.12 -3.13", "imaginary_wavenumber_cm⁻¹": 80}, "end": {"hydrogen_is": "a hydroxyl", "hydrogen": [{"nearest_O_Å": 1.033, "next_O_Å": 1.51, "between_those_O_Å": 2.54, "nearest_O's_metals": "In at 2.03 Å (5 O), In at 2.11 Å (5 O)", "Bader_charge_e": 0.65}]}, "end_over_the_start_eV": {"r²SCAN": 0.82, "HSE06": 0.93, "DD-PBE0": 0.93, "HISS": 0.96, "HSE06, relaxed": 0.9}, "barrier_eV": {"r²SCAN": 1.28, "HSE06": 1.4, "DD-PBE0": 1.4, "HISS": 1.44, "HSE06, relaxed": 1.4}, "barrier's_range_across_methods": {"eV": 0.15, "percent_of_their_mean": 11}, "zero-point_change_eV": 0.0, "rates": {"100 °C": {"prefactor_THz": 5.9, "log10_of_the_rate_per_second": {"r²SCAN": -4.6, "HSE06": -6.1, "DD-PBE0": -6.1, "HISS": -6.6, "HSE06, relaxed": -6.1}, "range_in_decades": 2.1, "H's_rate_over_D's": 0.9}, "250 °C": {"prefactor_THz": 6.4, "log10_of_the_rate_per_second": {"r²SCAN": 0.4, "HSE06": -0.7, "DD-PBE0": -0.7, "HISS": -1.0, "HSE06, relaxed": -0.6}, "range_in_decades": 1.5, "H's_rate_over_D's": 0.9}, "400 °C": {"prefactor_THz": 6.8, "log10_of_the_rate_per_second": {"r²SCAN": 3.2, "HSE06": 2.4, "DD-PBE0": 2.3, "HISS": 2.1, "HSE06, relaxed": 2.4}, "range_in_decades": 1.1, "H's_rate_over_D's": 0.9}}}, {"hop": "the proton moves to another O", "saddles_on_the_way": 4, "H_moves_Å": [3.84], "film's_change": {"furthest_move": "Zn by 1.44 Å", "move_over_0.5_Å": "4 Zn, 6 O and 1 In", "bonds_broken": "4 In–O and 6 Zn–O", "bonds_made": "3 In–O and 4 Zn–O"}, "saddle": {"its_unstable_mode_moves_most": "H", "hydrogen": [{"nearest_O_Å": 0.968, "next_O_Å": 2.44, "between_those_O_Å": 2.81, "nearest_O's_metals": "In at 2.16 Å (5 O), In at 2.16 Å (4 O)", "Bader_charge_e": 0.55}], "atoms_within_3.5_Å_of_the_moving_H_xyz": "H 0.00 0.00 0.00; O -0.34 0.17 -0.89; In -2.36 -0.36 -0.33; O -1.88 0.64 1.41; Zn 2.07 -0.99 0.90; O 2.29 0.84 0.33; In 1.37 1.17 -1.76; Zn -0.64 -0.04 2.71; O 0.67 -1.39 2.32; O 1.34 -2.57 0.01; O -1.99 -2.27 0.35; Zn -0.31 -2.94 1.10; O 1.35 -0.63 -2.86; Zn -0.56 -1.14 -3.17", "imaginary_wavenumber_cm⁻¹": 283}, "end": {"hydrogen_is": "a hydroxyl", "hydrogen": [{"nearest_O_Å": 0.969, "next_O_Å": 2.29, "between_those_O_Å": 2.75, "nearest_O's_metals": "In at 2.12 Å (5 O), In at 2.19 Å (6 O)", "Bader_charge_e": 0.59}]}, "end_over_the_start_eV": {"r²SCAN": 0.96, "HSE06": 0.92, "DD-PBE0": 0.91, "HISS": 0.74, "HSE06, relaxed": 0.92}, "barrier_eV": {"r²SCAN": 1.39, "HSE06": 1.42, "DD-PBE0": 1.42, "HISS": 1.34, "HSE06, relaxed": 1.43}, "barrier's_range_across_methods": {"eV": 0.08, "percent_of_their_mean": 6}, "zero-point_change_eV": -0.01, "rates": {"100 °C": {"prefactor_THz": 100.0, "log10_of_the_rate_per_second": {"r²SCAN": -4.8, "HSE06": -5.2, "DD-PBE0": -5.1, "HISS": -4.1, "HSE06, relaxed": -5.3}, "range_in_decades": 1.1, "H's_rate_over_D's": 1.2}, "250 °C": {"prefactor_THz": 120.0, "log10_of_the_rate_per_second": {"r²SCAN": 0.7, "HSE06": 0.4, "DD-PBE0": 0.4, "HISS": 1.2, "HSE06, relaxed": 0.4}, "range_in_decades": 0.8, "H's_rate_over_D's": 1.1}, "400 °C": {"prefactor_THz": 140.0, "log10_of_the_rate_per_second": {"r²SCAN": 3.7, "HSE06": 3.5, "DD-PBE0": 3.5, "HISS": 4.1, "HSE06, relaxed": 3.5}, "range_in_decades": 0.6, "H's_rate_over_D's": 1.1}}}]}, {"charge": "−1", "start": {"hydrogen_is": "H on metal", "hydrogen": [{"nearest_O_Å": 2.649, "its_metals": "Zn at 1.65 Å (3 O), In at 1.89 Å (5 O)", "Bader_charge_e": -0.4}]}, "search": "22 relaxations at neighbouring places, 15 NEBs and 26 saddles", "ionising": "It can give electrons to the conduction band, as it becomes a hydroxyl. In r²SCAN the lowest such way found has its top 1.30 eV over the start. That is only an upper bound, and has no rate, since the band lies well over its true edge at this k-point.", "hops": [{"hop": "H moves among the metals", "saddles_on_the_way": 5, "H_moves_Å": [2.31], "film's_change": {"furthest_move": "O by 1.05 Å", "move_over_0.5_Å": "15 O, 2 Zn, 1 In and 1 W", "bonds_broken": "4 In–O and 5 Zn–O", "bonds_made": "4 In–O and 4 Zn–O"}, "saddle": {"its_unstable_mode_moves_most": "H", "hydrogen": [{"nearest_O_Å": 2.319, "its_metals": "In at 1.85 Å (4 O)", "Bader_charge_e": -0.39}], "atoms_within_3.5_Å_of_the_moving_H_xyz": "H 0.00 0.00 0.00; In -1.46 0.11 1.13; O 0.32 1.31 1.89; In 0.10 2.50 0.06; Zn 1.77 -0.24 1.80; O -2.45 -0.22 -0.71; O -0.26 -2.47 -1.52; O 1.88 -0.65 -2.26; O 2.14 -2.14 0.21; O 1.88 2.24 -0.91; Zn 1.45 1.32 -2.56; O -2.02 2.57 -0.03; O -0.25 -3.22 1.02; O -0.41 1.94 -2.77; O 3.40 -0.01 0.69", "imaginary_wavenumber_cm⁻¹": 311}, "end": {"hydrogen_is": "H on metal", "hydrogen": [{"nearest_O_Å": 2.617, "its_metals": "Zn at 1.70 Å (4 O), In at 1.87 Å (4 O)", "Bader_charge_e": -0.43}]}, "end_over_the_start_eV": {"r²SCAN": 0.3, "HSE06": 0.35, "DD-PBE0": 0.35, "HISS": 0.47, "HSE06, relaxed": 0.35}, "barrier_eV": {"r²SCAN": 0.74, "HSE06": 0.8, "DD-PBE0": 0.8, "HISS": 1.03, "HSE06, relaxed": 0.8}, "barrier's_range_across_methods": {"eV": 0.28, "percent_of_their_mean": 34}, "zero-point_change_eV": -0.08, "rates": {"100 °C": {"prefactor_THz": 56.0, "log10_of_the_rate_per_second": {"r²SCAN": 3.7, "HSE06": 2.9, "DD-PBE0": 2.9, "HISS": -0.1, "HSE06, relaxed": 2.9}, "range_in_decades": 3.8, "H's_rate_over_D's": 1.8}, "250 °C": {"prefactor_THz": 34.0, "log10_of_the_rate_per_second": {"r²SCAN": 6.4, "HSE06": 5.8, "DD-PBE0": 5.8, "HISS": 3.6, "HSE06, relaxed": 5.8}, "range_in_decades": 2.7, "H's_rate_over_D's": 1.6}, "400 °C": {"prefactor_THz": 28.0, "log10_of_the_rate_per_second": {"r²SCAN": 7.9, "HSE06": 7.5, "DD-PBE0": 7.4, "HISS": 5.8, "HSE06, relaxed": 7.4}, "range_in_decades": 2.1, "H's_rate_over_D's": 1.5}}}, {"hop": "H moves among the metals", "saddles_on_the_way": 2, "H_moves_Å": [3.01], "film's_change": {"furthest_move": "O by 1.33 Å", "move_over_0.5_Å": "7 O and 2 Zn", "bonds_broken": "2 In–O and 4 Zn–O", "bonds_made": "4 In–O and 3 Zn–O"}, "saddle": {"its_unstable_mode_moves_most": "H", "hydrogen": [{"nearest_O_Å": 2.258, "its_metals": "Zn at 1.48 Å (2 O)", "Bader_charge_e": -0.27}], "atoms_within_3.5_Å_of_the_moving_H_xyz": "H 0.00 0.00 0.00; Zn 0.94 0.89 0.72; O -1.47 -1.55 -0.74; O 1.28 -2.00 0.02; O -1.70 1.68 0.04; In -2.08 0.23 -1.68; W -0.15 -2.78 -0.70; O 1.82 0.61 -2.19; Zn 2.22 -1.47 1.54; O 2.83 1.26 0.30; O 1.13 1.99 2.27; O 0.66 3.13 -0.73; O 0.50 -2.35 -2.37; O -1.25 -3.01 1.09; In -0.96 2.01 2.70", "imaginary_wavenumber_cm⁻¹": 150}, "end": {"hydrogen_is": "H on metal", "hydrogen": [{"nearest_O_Å": 2.404, "its_metals": "Zn at 1.61 Å (5 O), In at 2.06 Å (6 O), In at 2.31 Å (5 O)", "Bader_charge_e": -0.45}]}, "end_over_the_start_eV": {"r²SCAN": 0.16, "HSE06": 0.24, "DD-PBE0": 0.25, "HISS": 0.39, "HSE06, relaxed": 0.21}, "barrier_eV": {"r²SCAN": 0.81, "HSE06": 0.94, "DD-PBE0": 0.94, "HISS": 0.99, "HSE06, relaxed": 0.9}, "barrier's_range_across_methods": {"eV": 0.18, "percent_of_their_mean": 19}, "zero-point_change_eV": -0.02, "rates": {"100 °C": {"prefactor_THz": 78.0, "log10_of_the_rate_per_second": {"r²SCAN": 2.9, "HSE06": 1.2, "DD-PBE0": 1.2, "HISS": 0.5, "HSE06, relaxed": 1.7}, "range_in_decades": 2.4, "H's_rate_over_D's": 1.1}, "250 °C": {"prefactor_THz": 86.0, "log10_of_the_rate_per_second": {"r²SCAN": 6.1, "HSE06": 4.9, "DD-PBE0": 4.9, "HISS": 4.4, "HSE06, relaxed": 5.2}, "range_in_decades": 1.7, "H's_rate_over_D's": 1.1}, "400 °C": {"prefactor_THz": 91.0, "log10_of_the_rate_per_second": {"r²SCAN": 7.9, "HSE06": 6.9, "DD-PBE0": 6.9, "HISS": 6.5, "HSE06, relaxed": 7.2}, "range_in_decades": 1.3, "H's_rate_over_D's": 1.1}}}, {"hop": "from H on metal to a hydroxyl", "saddles_on_the_way": 1, "H_moves_Å": [2.71], "film's_change": {"furthest_move": "Zn by 0.44 Å"}, "saddle": {"its_unstable_mode_moves_most": "H", "hydrogen": [{"nearest_O_Å": 1.528, "its_metals": "Zn at 1.68 Å (3 O), In at 1.91 Å (5 O)", "Bader_charge_e": -0.1}], "atoms_within_3.5_Å_of_the_moving_H_xyz": "H 0.00 0.00 0.00; O 0.78 1.13 0.67; Zn -0.46 -0.58 -1.51; In -1.54 0.94 0.63; O 1.55 0.07 -1.82; O 1.61 -1.62 1.30; O -1.47 -0.49 2.31; In 1.47 2.17 -0.95; Zn 1.97 0.23 2.02; Zn 1.47 -2.43 -0.39; O 0.14 -2.47 -1.75; Zn 0.08 -1.90 2.48; O -1.70 0.38 -2.62; O -1.80 2.50 -0.93; O -1.33 2.57 1.85", "imaginary_wavenumber_cm⁻¹": 1061}, "end": {"hydrogen_is": "a hydroxyl", "hydrogen": [{"nearest_O_Å": 0.97, "next_O_Å": 2.08, "between_those_O_Å": 2.68, "nearest_O's_metals": "In at 2.13 Å (5 O), Zn at 2.14 Å (5 O), In at 2.53 Å (5 O)", "Bader_charge_e": 0.57}], "trapped_electrons": {"of_the_highest_filled_level": "Zn with 3 O has 21% (and gains 0.45 e), In with 5 O has 20% (and gains 0.63 e)", "closest_of_those_metals": "Zn–In at 2.56 Å, against 3.12 in the perfect film"}}, "end_over_the_start_eV": {"r²SCAN": -0.37, "HSE06": -0.47, "DD-PBE0": -0.46, "HISS": -0.36, "HSE06, relaxed": -0.47}, "barrier_eV": {"r²SCAN": 1.11, "HSE06": 1.19, "DD-PBE0": 1.2, "HISS": 1.4, "HSE06, relaxed": 1.19}, "barrier's_range_across_methods": {"eV": 0.28, "percent_of_their_mean": 23}, "zero-point_change_eV": -0.06, "rates": {"100 °C": {"prefactor_THz": 57.0, "log10_of_the_rate_per_second": {"r²SCAN": -1.3, "HSE06": -2.3, "DD-PBE0": -2.5, "HISS": -5.1, "HSE06, relaxed": -2.3}, "range_in_decades": 3.8, "H's_rate_over_D's": 2.6}, "250 °C": {"prefactor_THz": 28.0, "log10_of_the_rate_per_second": {"r²SCAN": 2.7, "HSE06": 2.0, "DD-PBE0": 1.8, "HISS": 0.0, "HSE06, relaxed": 2.0}, "range_in_decades": 2.7, "H's_rate_over_D's": 1.9}, "400 °C": {"prefactor_THz": 21.0, "log10_of_the_rate_per_second": {"r²SCAN": 5.0, "HSE06": 4.4, "DD-PBE0": 4.3, "HISS": 2.9, "HSE06, relaxed": 4.4}, "range_in_decades": 2.1, "H's_rate_over_D's": 1.7}}}]}], "note_on_the_runs": "A run of rough relaxations has up to four, with the time of all and the steps of the longest.", "run_times": ["rough r²SCAN relaxations of a search, in our DFT code, 12 runs (156 atoms): 234 to 1,094 s each on 4 vCPUs (AMD EPYC, Intel Xeon).", "rough r²SCAN bands, with their saddles and descents, in our DFT code, 114 runs (156 atoms): 214 to 6,650 s each on 4 vCPUs (AMD EPYC, Intel Xeon).", "r²SCAN saddle search and single point, in our DFT code, 7 runs (156 atoms): 235 to 1,076 s each on 8 vCPUs (AMD EPYC, Intel Xeon).", "single points in HSE06, DD-PBE0, HISS, with the search for lower states, in our DFT code, 12 runs (156 atoms): 43 to 89 s each on one H100.", "HSE06 saddle search and single point, in our DFT code, 6 runs (156 atoms): 29 to 49 s each on one H100.", "r²SCAN relaxation and single point, in our DFT code, 6 runs (156 atoms): 182 to 993 s each on 8 vCPUs (AMD EPYC, Intel Xeon).", "HSE06 relaxation and single point, in our DFT code, 6 runs (156 atoms): 24 to 44 s each on one H100.", "the whole cell's rough r²SCAN force constants, by finite differences, in our DFT code, 10 runs (156 atoms): 148 to 202 s each on one H100.", "single points in r²SCAN, HSE06, DD-PBE0, HISS, with the search for lower states, in our DFT code, 3 runs (156 atoms): 50 to 69 s each on one H100."]}